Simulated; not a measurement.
{"formula": "VCl3", "space_group": "P-1", "property": "lattice thermal conductivity", "of": {"temperature_K": 600}, "method": {"name": "the phonons' Boltzmann equation with three-phonon, four-phonon and isotope scattering but none by spins, and wave-like tunnelling between branches, on forces from r²SCAN+U+rVV10", "program": "The DFT code, phono3py 4.13 and FourPhonon 1.3, with our own scripts for the force constants", "known_error": "In our test of r²SCAN+rVV10 near 300 K on 14 crystals of layers or chains, and none of molecules, it was typically a factor of 1.4 from the measured value, and mostly too high. None of those was a metal or a magnet, or held hydrogen."}, "notes": ["The conductivity is a mean over directions, for the perfect lattice as it is at 0 K, whether or not that survives to this temperature.", "The force constants were fitted to the forces in 86 randomly displaced supercells, with Born charges found by perturbation theory with PBEsol+U, on the crystal as relaxed in that, with a U of 2.4 eV on V.", "Across weak bonds the value is the least sure: in three layered crystals, other random supercells moved it by 11 to 24%, and the ratio of the best direction to the worst by up to 37%.", "The forces are those of the antiferromagnetic state that was calculated, at 0 K. Heat that the spins carry is left out, and so is their scattering of phonons. That scattering would lower the lattice's part, above all where the spins are disordered. In our test at 300 K, MnF₂, MnO and MnTe, and NiO and Fe₂O₃ with a U, came out at 0.7 to 1.4 times their measured conductivities, but Cr₂O₃ at 3.4 times.", "The strongest bonds set the cubic forces' share, which says little of a loosely held atom.", "The carriers' medians are weighted by the heat that each mode carries, and that of the free path needn't be the product of the other two. These medians follow whichever modes still carry the heat, so more scattering can raise them.", "The carriers' speed along a direction is only its part that way, and the figures that name no direction are of the mean.", "Branches are counted from the lowest at each wavevector.", "The phonons' mesh has 1,331 wavevectors, and a listed mode's share of the heat is that of all its equivalent wavevectors together. The modes nearest Γ also stand for the longer waves that the mesh misses, so their shares, and those of the lowest frequencies, depend on the mesh. The four-phonon rates are sampled at random, so the lifetime and share of a mode that is scattered mostly that way can be far off.", "Tunnelling between branches is in the conductivity, and is left out of the shares of the heat and of the medians.", "An element's sites are numbered in the order in which the structure lists them.", "The heat capacity and the diffusivity too are the vibrations' alone.", "Wavevectors q are in the reciprocal axes of the conventional cell.", "The remaining notes are on the crystal's structure and ground state.", "In our tests on five chlorides and bromides, the gap in r²SCAN with a U was up to 1.5 eV too narrow.", "r²SCAN+U+rVV10 can choose the wrong magnetic order, or give one to a crystal that really has none.", "With a U, an order of the d orbitals can distort a crystal far more than it really does."], "caution": "Some of these results are doubtful; see the notes after them.", "values": {"conductivity_W_per_m_K": 2.1, "conductivity_by_axis_W_per_m_K": {"a": 2.9, "b": 2.7, "c": 1.1}, "principal_conductivities_W_per_m_K": [0.51, 2.7, 3.0], "isotopically_pure_conductivity_W_per_m_K": 2.1, "conductivity_in_100_nm_grains_W_per_m_K": 1.7, "conductivity_by_axis_within_one_100_nm_grain_W_per_m_K": {"a": 2.4, "b": 2.3, "c": 0.9}, "frequency_below_which_heat_is_carried_in_100_nm_grains_cm-1": {"50%": 58, "90%": 145}, "percent_of_heat_by_the_lowest_three_branches_in_100_nm_grains": 75, "lattice_thermal_diffusivity_mm2_per_s": 1.2, "isochoric_heat_capacity_MJ_per_m3_K": 1.75, "heat_carriers": {"median_free_path_nm": 11, "median_speed_km_per_s": 2.5, "median_lifetime_ps": 3.7, "percent_of_heat_capacity_that_carries_half_the_heat": 1.9}, "heat_carriers_along_the_best_direction": {"median_speed_km_per_s": 2.2, "median_lifetime_ps": 3.3, "percent_of_heat_capacity_that_carries_half_the_heat": 1.4}, "heat_carriers_along_the_worst_direction": {"median_speed_km_per_s": 1.5, "median_lifetime_ps": 6.6, "percent_of_heat_capacity_that_carries_half_the_heat": 0.32}, "frequency_below_which_heat_is_carried_cm-1": {"50%": 52, "90%": 141}, "percent_of_heat_by_frequency_cm-1": {"0 to 20": 9, "20 to 40": 28, "40 to 60": 22, "60 to 80": 14, "80 to 100": 8, "100 to 120": 4, "120 to 140": 5, "140 to 160": 5, "160 to 180": 1, "over 180": 4}, "percent_of_heat_by_branch": {"1": 17, "2": 26, "3": 37, "4": 2, "5": 2, "6": 1, "7 to 24": 16}, "modes_that_carry_the_most_heat": [{"branch": 3, "at": "q = (1/11, 1/11, 1/11)", "equivalent_wavevectors": 2, "frequency_cm-1": 28, "speed_km_per_s": 4.8, "lifetime_ps": 23, "percent_of_heat": 1.8}, {"branch": 3, "at": "q = (1/11, 0, 0)", "equivalent_wavevectors": 2, "frequency_cm-1": 27, "speed_km_per_s": 4.6, "lifetime_ps": 24, "percent_of_heat": 1.8}, {"branch": 3, "at": "q = (0, 1/11, 0)", "equivalent_wavevectors": 2, "frequency_cm-1": 26, "speed_km_per_s": 4.5, "lifetime_ps": 22, "percent_of_heat": 1.6}, {"branch": 3, "at": "q = (1/11, 0, 1/11)", "equivalent_wavevectors": 2, "frequency_cm-1": 28, "speed_km_per_s": 4.5, "lifetime_ps": 21, "percent_of_heat": 1.4}, {"branch": 3, "at": "q = (1/11, 1/11, 0)", "equivalent_wavevectors": 2, "frequency_cm-1": 29, "speed_km_per_s": 4.7, "lifetime_ps": 19, "percent_of_heat": 1.4}, {"branch": 3, "at": "q = (0, 1/11, 1/11)", "equivalent_wavevectors": 2, "frequency_cm-1": 26, "speed_km_per_s": 4.4, "lifetime_ps": 20, "percent_of_heat": 1.3}, {"branch": 2, "at": "q = (1/11, 0, 0)", "equivalent_wavevectors": 2, "frequency_cm-1": 18, "speed_km_per_s": 2.9, "lifetime_ps": 36, "percent_of_heat": 1.1}, {"branch": 2, "at": "q = (0, 1/11, 0)", "equivalent_wavevectors": 2, "frequency_cm-1": 15, "speed_km_per_s": 2.8, "lifetime_ps": 35, "percent_of_heat": 0.9}], "heat_capacity_weighted_anharmonic_linewidth_percent_of_frequency": 4.6, "cubic_forces_at_classical_thermal_displacements_percent_of_harmonic": 27, "four_phonon_percent_of_heat_carrying_phonons_scattering": 17, "tunnelling_percent_of_conductivity": 11}, "structure": {"cell": {"a": 6.045, "b": 6.046, "c": 6.729, "alpha": 64.07, "beta": 63.37, "gamma": 61.17}, "sites": [["V", "2i", 0.1708, 0.171, 0.0005], ["Cl", "2i", 0.0661, 0.4189, 0.2364], ["Cl", "2i", 0.2229, 0.9326, 0.7671], ["Cl", "2i", 0.4251, 0.7763, 0.2366]], "relaxed_in": "r²SCAN+U+rVV10 (U = 1 eV on V)", "starting_structure": "a measured one from the Crystallography Open Database"}, "ground_state": {"method": "r²SCAN+U+rVV10", "program": "dft", "energy_above_hull_meV_per_atom": 0, "magnetic_order": "antiferromagnetic"}, "notes_on_the_results": {"notes": ["Those differ slightly, which adds to the error of any difference between the runs, and can by itself fail a check.", "The direction of the lowest principal value lies 2° from the normal to a and b.", "The conductivity would be 21% higher without four-phonon scattering, and 4% lower in the relaxation-time approximation.", "Our own correction for the longest sound waves, which phono3py's mesh samples poorly, gives 8% of the conductivity.", "The grains' walls are taken to scatter every phonon. The conductivity in grains includes 0.23 W/(m K) of tunnelling, which was calculated again with the walls' scattering added to the modes' widths. The values by axis within one grain include tunnelling.", "Tunnelling isn't calculated again for the mean values without four-phonon scattering and with one isotope of each element, but is held at 0.23 W/(m K).", "By the fitted force constants, the lowest optical mode at Γ is 98 cm⁻¹, with 99% of its kinetic energy on Cl (46% on Cl1 and 38% on Cl2); and the lowest mode of the waves that double the cell, at q = (0, 0, 1/2), is 27 cm⁻¹, moving the atoms mostly along a, with 66% of its kinetic energy on Cl (22% on Cl3 and 22% on Cl1) and 34% on V. Under 40 cm⁻¹ the fit can be off by tens of cm⁻¹, and can hide a weak instability. A mode can be low because its atoms are heavy, so these shares needn't show which atom is held most loosely.", "At 600 K its phonons are strongly damped. Heat then also shifts their frequencies, which is left out, and can change the value by a third or more.", "A separate calculation of its harmonic spectrum, by frozen waves, found no imaginary mode at its own wavevectors.", "The remaining notes are on the crystal's structure and ground state.", "The crystal's relaxation began in space group R-3 with 8 atoms in the primitive cell, and didn't keep that symmetry."]}, "run_times": {"this_property": ["Drawing of randomly displaced supercells: 2 s on 4 vCPUs (AMD EPYC).", "r²SCAN+U+rVV10 single point, 89 runs (spin-polarised): from 40 s (48 atoms, 6 k-points) to 5.8 min (80 atoms, 4 k-points) on 16 vCPUs, summing to 3.6 h.", "r²SCAN+U+rVV10 single point (48 atoms, 6 k-points, spin-polarised): 26 min on 16 vCPUs (AMD EPYC).", "PBEsol+U single point, 4 runs (16 atoms, spin-polarised): from 9 s (18 k-points, light settings) to 27 s (32 k-points) on 4 vCPUs (AMD EPYC), summing to 63 s.", "PBEsol+U search for the lowest filling of the orbitals, 2 runs (16 atoms, spin-polarised, light settings): 9 s (6 k-points) and 59 s (12 k-points) on 4 vCPUs (AMD EPYC).", "PBEsol+U relaxation, 3 runs (16 atoms, spin-polarised): from 10 s (24 k-points, 2 steps) to 29 s (32 k-points, 11 steps) on 16 vCPUs (AMD EPYC), summing to 58 s.", "PBEsol+U single point with band energies, 2 runs (16 atoms, 90 k-points, spin-polarised): 15 s (bands at 15 k-points) and 21 s (bands at 103 k-points) on 16 vCPUs (AMD EPYC).", "PBEsol+U DFPT permittivity and Born charges with their ground state (16 atoms, 75 k-points, 144-point k-mesh for the field's response in a reduced basis, spin-polarised): 6.9 min on 16 vCPUs (AMD EPYC).", "phono3py and FourPhonon, phonon Boltzmann transport with three-phonon scattering and randomly sampled four-phonon processes, after a fit of force constants to given forces (8 atoms, 1,331 three-phonon q-points): 12 min on 16 vCPUs (AMD EPYC).", "Together these used 70 vCPU-hours."]}}